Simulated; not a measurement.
{"series": "Loss of Ph from MPhCl2 as a radical, in the gas", "what_changes": "the central atom, M", "about": "These values are gathered from the members' own records, and the series may have further members that aren't given here. A pair of members is compared in the methods that have both. The methods disagree on it if two put it in opposite orders, each by more than any stated margin, and it's otherwise too close to tell if one is within that margin. Signs are counted likewise. A percentage is null where the mean size is within the margin. Agreement between methods doesn't show that they're right.", "quantities": [{"quantity": "the reaction's enthalpy at 298 K, in kJ/mol", "methods_and_checks": [{"for": ["ScPhCl2", "YPhCl2", "LaPhCl2"], "about": "Single points, in Gaussian bases, on PBE0-D3(BJ) structures, with shared vibrational and spin–orbit terms. CCSD(T) is in a triple-zeta basis, with MP2's correction to quadruple zeta. A member may never have been made. The check that follows covers only the members that are marked as within it. On 30 measured transition metals' bond enthalpies (nearly all to F, Cl or methyl, and none of them to Zr or Hf), ωB97M-V is off by a mean of 18 kJ/mol (4.8%), and passes the marks that were set beforehand."}, {"for": ["BPhCl2", "AlPhCl2", "GaPhCl2", "InPhCl2", "PPhCl2", "AsPhCl2", "SbPhCl2", "BiPhCl2"], "about": "Single points, in Gaussian bases, on PBE0-D3(BJ) structures, with shared vibrational and spin–orbit terms. CCSD(T) is in a triple-zeta basis, with MP2's correction to quadruple zeta. A member may never have been made. The check that follows covers only the members that are marked as within it. On 36 measured main-group bond enthalpies (nearly all to H, halogens or alkyls, and none of them to Ga or In), ωB97M-V is off by a mean of 10 kJ/mol (3.1%), and passes the marks that were set beforehand."}], "members": [{"member": "ScPhCl2", "ωB97M-V": 328.1, "PBE0-D3(BJ)": 322.1, "r²SCAN-D4": 316.9, "ωB97M(2)": 337.8, "CCSD(T)": 347.2}, {"member": "YPhCl2", "ωB97M-V": 341.1, "PBE0-D3(BJ)": 322.7, "r²SCAN-D4": 314.5, "ωB97M(2)": 333.7, "CCSD(T)": 339.0}, {"member": "LaPhCl2", "ωB97M-V": 341.0, "PBE0-D3(BJ)": 321.0, "r²SCAN-D4": 309.0, "ωB97M(2)": 334.5, "CCSD(T)": 331.3}, {"member": "BPhCl2", "ωB97M-V": 506.7, "PBE0-D3(BJ)": 485.4, "r²SCAN-D4": 461.3, "ωB97M(2)": 507.3, "CCSD(T)": 496.1}, {"member": "AlPhCl2", "ωB97M-V": 401.8, "PBE0-D3(BJ)": 376.9, "r²SCAN-D4": 361.8, "ωB97M(2)": 399.5, "CCSD(T)": 394.5}, {"member": "GaPhCl2", "ωB97M-V": 359.3, "PBE0-D3(BJ)": 346.8, "r²SCAN-D4": 331.4, "ωB97M(2)": 368.3, "CCSD(T)": 367.3}, {"member": "InPhCl2", "ωB97M-V": 305.6, "PBE0-D3(BJ)": 288.9, "r²SCAN-D4": 271.7, "ωB97M(2)": 310.6, "CCSD(T)": 305.7}, {"member": "PPhCl2", "ωB97M-V": 338.4, "PBE0-D3(BJ)": 323.6, "r²SCAN-D4": 304.0, "ωB97M(2)": 343.7, "CCSD(T)": 334.1}, {"member": "AsPhCl2", "ωB97M-V": 300.7, "PBE0-D3(BJ)": 293.6, "r²SCAN-D4": 276.1, "ωB97M(2)": 312.0, "CCSD(T)": 304.2}, {"member": "SbPhCl2", "ωB97M-V": 284.0, "PBE0-D3(BJ)": 277.2, "r²SCAN-D4": 260.0, "ωB97M(2)": 294.7, "CCSD(T)": 288.5}, {"member": "BiPhCl2", "ωB97M-V": 243.7, "PBE0-D3(BJ)": 240.2, "r²SCAN-D4": 224.3, "ωB97M(2)": 254.9, "CCSD(T)": 251.3}], "agreement": {"margin": 4.0, "all methods": {"on_each_member's_sign": {"agree": 11, "disagree": 0}, "on_each_pair's_order": {"agree": 48, "disagree": 6, "too_close_to_tell": 1}}, "PBE0-D3(BJ) against ωB97M-V": {"on_each_member's_sign": {"agree": 11, "disagree": 0}, "on_each_pair's_order": {"agree": 48, "disagree": 1, "too_close_to_tell": 6}, "mean_difference": -13.8, "mean_absolute_difference_as_percent_of_the_mean_size": 4.1, "mean_absolute_difference_in_changes_between_members_as_percent_of_their_mean_size": 11.5}, "r²SCAN-D4 against ωB97M-V": {"on_each_member's_sign": {"agree": 11, "disagree": 0}, "on_each_pair's_order": {"agree": 48, "disagree": 3, "too_close_to_tell": 4}, "mean_difference": -29.0, "mean_absolute_difference_as_percent_of_the_mean_size": 8.5, "mean_absolute_difference_in_changes_between_members_as_percent_of_their_mean_size": 15.1}, "ωB97M(2) against ωB97M-V": {"on_each_member's_sign": {"agree": 11, "disagree": 0}, "on_each_pair's_order": {"agree": 49, "disagree": 1, "too_close_to_tell": 5}, "mean_difference": 4.24, "mean_absolute_difference_as_percent_of_the_mean_size": 2.1, "mean_absolute_difference_in_changes_between_members_as_percent_of_their_mean_size": 11.0}, "CCSD(T) against ωB97M-V": {"on_each_member's_sign": {"agree": 11, "disagree": 0}, "on_each_pair's_order": {"agree": 48, "disagree": 3, "too_close_to_tell": 4}, "mean_difference": 0.8, "mean_absolute_difference_as_percent_of_the_mean_size": 2.0, "mean_absolute_difference_in_changes_between_members_as_percent_of_their_mean_size": 14.0}}}, {"quantity": "the length of the bond that breaks, in Å", "methods_and_checks": ["Relaxed in PBE0-D3(BJ), in the DFT code. On 33 measured gas-phase bond lengths, PBE0-D3(BJ) is off by a mean of 0.009 Å (0.5%), and passes the marks that were set beforehand."], "members": [{"member": "ScPhCl2", "PBE0-D3(BJ)": 2.095}, {"member": "YPhCl2", "PBE0-D3(BJ)": 2.265}, {"member": "LaPhCl2", "PBE0-D3(BJ)": 2.398}, {"member": "BPhCl2", "PBE0-D3(BJ)": 1.54}, {"member": "AlPhCl2", "PBE0-D3(BJ)": 1.918}, {"member": "GaPhCl2", "PBE0-D3(BJ)": 1.916}, {"member": "InPhCl2", "PBE0-D3(BJ)": 2.11}, {"member": "PPhCl2", "PBE0-D3(BJ)": 1.816}, {"member": "AsPhCl2", "PBE0-D3(BJ)": 1.937}, {"member": "SbPhCl2", "PBE0-D3(BJ)": 2.127}, {"member": "BiPhCl2", "PBE0-D3(BJ)": 2.223}]}]}